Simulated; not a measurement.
{"formula": "CsCeCdSe3", "space_group": "Cmcm", "property": "relaxed structure and ground state", "method": {"name": "r²SCAN+D3", "program": "dft", "in_general": "The crystal is relaxed with density functional theory in a plane-wave PAW code, using r²SCAN+D3, with spin. That is r²SCAN, a meta-GGA functional, with the D3(BJ) correction for dispersion forces. DFT starts from a learned potential's guess (PET-MAD or PET-OMat) where that lies near the starting structure, and from the starting structure too where the guess goes far. A few collinear magnetic orders are tried wherever a moment survives, and the relaxation keeps the starting symmetry unless such an order lowers it. All this is at 0 K, for perfectly ordered crystals, without zero-point energy, spin–orbit coupling or a Hubbard U. D3 adds an attraction between pairs of atoms, whose strength goes by their elements and their numbers of neighbours. It is used with Becke–Johnson damping and without its three-body term. D4 has one, but its pair terms differ too, since they depend on charges and have other fitted numbers. In the binding between layers, chains or molecules, that difference outweighed the triples in about half of 38 crystals that we compared. For some elements the pairs' strength can change abruptly with the number of neighbours, which put steps of up to 75 meV per atom in the energies of their measured crystals as we scaled the cells. Such steps turned up with Cr, Mn, Fe, Co, Ni, Ge, Mo, Tc, Ru, Pd, In, Sn, W, Re, Tl and Pb, though seldom with some of them."}, "notes": ["r²SCAN leaves the 4f electron of trivalent Ce at the Fermi level, which can make an insulator a metal. A partly filled 4f shell has several states in r²SCAN, and a calculation can end in one that is up to 0.1 eV per atom above the lowest."], "values": {"volume_Å3_per_atom": 33.04, "density_g_per_cm3": 5.21, "formation_energy_eV_per_atom": -1.614, "band_gap_eV": 1.09, "least_direct_gap_eV": 1.09, "magnetic_order": "antiferromagnetic", "net_spin_moment_μB_per_formula_unit": 0.0, "largest_atomic_spin_moment_μB": 1.02}, "structure": {"cell": {"a": 4.397, "b": 15.774, "c": 11.433}, "sites": [["Cs", "4c", 0, 0.2576, 0.25], ["Ce", "4a", 0, 0, 0], ["Cd", "4c", 0, 0.5405, 0.25], ["Se", "4c", 0, 0.9399, 0.25], ["Se", "8f", 0, 0.3767, 0.5529]], "relaxed_in": "r²SCAN+D3", "starting_structure": "a measured one from the Crystallography Open Database", "before_relaxation": {"space_group": "Cmcm", "cell": {"a": 4.388, "b": 15.758, "c": 11.424}, "sites": [["Cs", "4c", 0, 0.2578, 0.25], ["Ce", "4a", 0, 0, 0], ["Cd", "4c", 0, 0.5401, 0.25], ["Se", "4c", 0, 0.9396, 0.25], ["Se", "8f", 0, 0.3764, 0.5535]]}}, "measured": ["Measured at 153 K: a = 4.388 Å, b = 15.758 Å and c = 11.424 Å (Mitchell et al., Inorganic Chemistry, 2003; COD 4313789). The relaxed volume is 0.4% larger. In the measured cell, the relaxed fractional coordinates put every atom within 0.01 Å of its measured place."], "notes_on_the_results": {"notes": ["Relaxed CsCeCdSe₃: space group Cmcm, 12 atoms in the primitive cell, 33.04 Å³ per atom, 5.21 g/cm³", "Neighbours: Cs has 8 Se (2 at 3.62, 4 at 3.79 and 2 at 3.94 Å). Ce has 6 Se (4 at 3.00 and 2 at 3.01 Å) [CeSe₆ octahedron, angles 86 to 94°]. Cd has 4 Se (2 at 2.61 and 2 at 2.71 Å) [CdSe₄ tetrahedron, angles 107 to 120°]. Se1 has 2 Cd at 2.71 Å (108° apart), 2 Ce at 3.01 Å and 2 Cs at 3.62 Å. Se2 has 1 Cd at 2.61 Å, 2 Ce at 3.00 Å and 3 Cs (2 at 3.79 and 1 at 3.94 Å). The shortest Ce–Cd distance is 3.66 Å.", "Formation energy: −1.614 eV per atom, from bcc Cs (space group Im-3m), fcc Ce (space group Fm-3m), hcp Cd (space group P6_3/mmc) and trigonal Se (space group P3_121).", "Magnetism: antiferromagnetic, with no net moment. Spins are opposed in all of the Ce–Ce pairs at 4.40 Å and in all at 5.72 Å. The spins form alternating (112) layers, 3.4 Å apart. The pairs that Se bridges at over 140° are Ce–Se–Ce at 5.72 Å (143°), all opposed. The moments within atomic spheres, whose radii are about 0.4 of each atom's shortest bond and so grow with it, are Ce ±1.02 μB.", "This is the lowest state found from ten collinear starts. On the structure relaxed from parallel spins, rougher runs with fewer k-points give the states these energies in meV per Ce, by the share of Ce–Ce pairs that are opposed: this order (all at 4.40 Å, all at 5.72 Å and half at 8.19 Å), −1.3; all at 4.40 Å, half at 5.72 Å and half at 8.19 Å, −1.1; all at 4.40 Å, none at 5.72 Å and half at 8.19 Å, −0.7; none at 4.40 Å, all at 5.72 Å and all at 8.19 Å, −0.7; parallel, 0. With the full k-points, and relaxed only where that promised a gain, this state lies 1.1 meV per Ce below parallel spins. This order promised next to none, so its structure is the one to which the parallel start relaxed. The list leaves out further states, from −0.6 up.", "Band gap (r²SCAN+D3): 1.09 eV, direct. That is in the zone of the magnetic cell, which is twice as large as the crystal's primitive cell and folds its bands."]}, "run_times": {"this_calculation": ["r²SCAN+D3 single point, 5 runs (12 atoms): from 41 s (48 k-points, light settings) to 99 s (48 k-points, spin-polarised, light settings) on 4 vCPUs, summing to 5.7 min.", "r²SCAN+D3 single point, 11 runs (spin-polarised): from 17 s (24 atoms, 24 k-points, light settings) to 1.8 min (24 atoms, 72 k-points) on 16 vCPUs, summing to 9.7 min.", "r²SCAN+D3 relaxation (12 atoms, 81 k-points, spin-polarised, 6 steps): 69 s on 16 vCPUs (AMD EPYC).", "r²SCAN+D3 single point with band energies, 2 runs (24 atoms, 72 k-points, spin-polarised): 89 s (bands at 30 k-points) and 3.4 min (bands at 62 k-points) on 16 vCPUs.", "s-dftd3, D3 dispersion energies at several volumes (12 atoms): 1 s on 4 vCPUs (Intel Xeon).", "Together these used 4.6 vCPU-hours."]}}